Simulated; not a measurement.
{"formula": "MgSe", "space_group": "Fm-3m", "property": "surface energy and band edges", "of": {"face": "(3 1 1)", "termination": "half a plane of Mg, with Se at 0.82 Å beneath it as cut"}, "method": {"name": "r²SCAN on a slab, with HSE06 for the band edges that are marked so", "program": "dft", "known_error": "In our tests on ten faces, ionisation energies were on average 0.4 eV off in HSE06 and 0.8 in r²SCAN, and up to 1.1 and 1.7 too low (MgO), and seven faces' affinities 0.3 and 0.4 eV off on average, and up to 0.9 and 1.2; the surface energy is untested."}, "notes": ["The cut leaves half of one plane on each side, and a face that ends in a whole plane can have very different values.", "The cut breaks 20.1 Mg–Se (2.74 Å) bonds per nm², for the two new faces together.", "The slab is bare and stoichiometric. A learned potential (PET-OMat) chose its cut and starting positions, from which r²SCAN relaxed it, with its middle held. A reconstruction may have been missed.", "The remaining notes are on the crystal's structure and ground state.", "A real form can lie above another if it is made at high pressure or temperature. DFT can also misrank two forms, as r²SCAN puts rutile above anatase, and hcp Co above bcc.", "The gap in r²SCAN is typically 20 to 30% too narrow, by our tests."], "structure": {"cell": {"a": 5.473}, "sites": [["Mg", "4a", 0, 0, 0], ["Se", "4b", 0.5, 0.5, 0.5]], "relaxed_in": "r²SCAN", "starting_structure": "a measured one from the Crystallography Open Database", "slab": {"atoms": 52, "thickness_A": 21.5, "surface_cell": {"a": 6.7, "b": 7.74, "gamma": 73.2}}}, "values": {"surface_energy_J_per_m2": 0.72, "ionisation_energy_eV": 5.14, "electron_affinity_eV": 2.67, "ionisation_energy_hse06_eV": 5.39, "electron_affinity_hse06_eV": 2.73, "gap_at_face_eV": 2.47, "tensile_surface_stress_averaged_over_directions_N_per_m": -0.2, "outer_atoms_move_out_from_slab_middle_A": {"Mg": -0.54}}, "ground_state": {"method": "r²SCAN", "program": "dft", "energy_above_hull_meV_per_atom": 11, "magnetic_order": "none"}, "notes_on_the_results": {"notes": ["Another cut of this face gives 0.65 J/m².", "The remaining notes are on the crystal's structure and ground state.", "The crystal lies 11 meV per atom above another structure of this formula, one from the Materials Project in space group P6_3mc."]}, "run_times": {"this_property": ["The learned potential PET-OMat, first guess at the structure, which DFT may not use (2 atoms): 8 s on 4 vCPUs (Intel Xeon).", "The learned potential PET-OMat, screening and relaxations of candidate slabs, 3 runs (at most 128 atoms): from 32 s (1 face) to 50 s (7 faces) on 16 vCPUs (AMD EPYC), summing to 1.9 min.", "r²SCAN relaxation in a fixed cell, 2 runs (25 k-points, cell with vacuum, 4 steps): 21 s (12 atoms) and 35 s (16 atoms) on 4 vCPUs (AMD EPYC).", "r²SCAN relaxation in a fixed cell, 8 runs (cell with vacuum): from 32 s (26 atoms, 9 k-points, 3 steps) to 3.4 min (72 atoms, 6 k-points, 4 steps) on 16 vCPUs (AMD EPYC), summing to 13 min.", "r²SCAN single point, 12 runs: from 2 s (2 atoms, 324 k-points) to 61 s (52 atoms, 3 k-points, cell with vacuum) on 4 vCPUs (AMD EPYC), summing to 4.7 min.", "r²SCAN single point, 7 runs (cell with vacuum): from 21 s (36 atoms, 16 k-points) to 98 s (72 atoms, 8 k-points) on 16 vCPUs (AMD EPYC), summing to 5.1 min.", "r²SCAN single point with band energies, 2 runs: 2 s (2 atoms, 6×6×6 k-mesh, bands at 1 k-point) and 30 s (16 atoms, 36 k-points, bands at 23 k-points, cell with vacuum) on 4 vCPUs (AMD EPYC).", "r²SCAN single point with band energies, 4 runs (cell with vacuum): from 58 s (36 atoms, 16 k-points, bands at 26 k-points) to 4.6 min (72 atoms, 8 k-points, bands at 18 k-points) on 16 vCPUs (AMD EPYC), summing to 8.3 min.", "HSE06 single point with band energies (2 atoms, 6×6×6 k-mesh, bands at 1 k-point): 7 s on 16 vCPUs (Intel Xeon).", "HSE06 single point, 5 runs (cell with vacuum): from 28 s (12 atoms, 16 k-points) to 40 min (52 atoms, 3 k-points) on 16 vCPUs (AMD EPYC), summing to 68 min.", "Together these used 26 vCPU-hours.", "These runs were for 5 cuts of its faces together."]}}